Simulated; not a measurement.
{"formula": "BaZnCr2O8", "space_group": "R-3", "property": "Seebeck coefficient against doping and temperature", "of": {"carriers": "holes"}, "method": {"name": "Boltzmann equation at a constant relaxation time, on r²SCAN's bands with spin–orbit coupling", "program": "The DFT code and BoltzTraP2 26.3.1", "known_error": "In our only tests with gaps over 1 eV in r²SCAN, on three oxides and TiCoSb, whose gaps reach 2.2 eV, it fell short of all 14 measured coefficients, typically by a third."}, "notes": ["BoltzTraP2 interpolated the bands from 147 k-points that symmetry leaves distinct, and misses further points near the edges by about 2 meV.", "Each mass is that of one parabolic band with as many holes and the same conductivity or Seebeck coefficient.", "While one sign of carrier conducts, the coefficient depends on how the relaxation time changes with energy, and not on its length. The second set of values has scattering in proportion to the density of states, which in doped crystals missed measurements by more, nearly always falling short, and sometimes had the wrong sign.", "Doping only moves the Fermi level in the static crystal's bands, which is crude at 10²¹ per cm³. Phonon drag and polarons are left out, and whether the crystal can be so doped or so heated isn't calculated.", "The remaining notes are on the crystal's structure and ground state.", "In a chromate or an alkali metal's vanadate, the gap in r²SCAN can be too wide, as four were by 15 to 23% in our tests."], "caution": "Some of these results are doubtful; see the notes after them.", "values": {"net_doping_per_cm3": [1e+18, 1e+19, 1e+20, 1e+21], "seebeck_coefficient_microvolt_per_K": {"300 K": [783, 585, 386, 187], "600 K": [824, 626, 427, 227], "900 K": [846, 648, 449, 249]}, "seebeck_coefficient_with_scattering_by_density_of_states_microvolt_per_K": {"300 K": [788, 590, 392, 204], "600 K": [826, 627, 428, 227], "900 K": [840, 642, 443, 241]}, "seebeck_coefficient_by_axis_microvolt_per_K": {"a": {"300 K": [784, 586, 388, 188], "600 K": [823, 625, 426, 226], "900 K": [843, 645, 446, 246]}, "c": {"300 K": [728, 530, 332, 138], "600 K": [867, 671, 474, 290], "900 K": [956, 758, 560, 367]}}, "conductivity_over_relaxation_time_1e18_per_ohm_m_s": {"300 K": [0.0064, 0.064, 0.63, 6.0], "600 K": [0.005, 0.05, 0.49, 4.7], "900 K": [0.0039, 0.039, 0.39, 3.8]}, "conductivity_over_relaxation_time_by_axis_1e18_per_ohm_m_s": {"a": {"300 K": [0.0094, 0.094, 0.93, 8.8], "600 K": [0.0073, 0.073, 0.73, 7.0], "900 K": [0.0057, 0.057, 0.57, 5.5]}, "c": {"300 K": [0.00038, 0.0038, 0.037, 0.28], "600 K": [0.00026, 0.0026, 0.026, 0.25], "900 K": [0.0003, 0.003, 0.03, 0.31]}}, "fermi_level_below_the_valence_band_top_eV": {"300 K": [-0.18, -0.12, -0.06, 0.0], "600 K": [-0.41, -0.29, -0.17, -0.04], "900 K": [-0.65, -0.47, -0.29, -0.11]}, "conductivity_mass_in_electron_masses": {"300 K": [4.4, 4.4, 4.4, 4.7], "600 K": [5.7, 5.7, 5.7, 5.9], "900 K": [7.2, 7.2, 7.2, 7.5]}, "seebeck_mass_in_electron_masses": {"300 K": [9.4, 9.4, 9.4, 8.6], "600 K": [6.5, 6.5, 6.4, 6.0], "900 K": [5.1, 5.1, 5.1, 4.8]}, "highest_power_factor_over_relaxation_time_1e10_W_per_m_K2_s": {"300 K": 21, "600 K": 24, "900 K": 23}, "doping_at_that_power_factor_per_cm3": {"300 K": 1e+21, "600 K": 1e+21, "900 K": 1e+21}, "seebeck_coefficient_at_that_power_factor_microvolt_per_K": {"300 K": 187, "600 K": 227, "900 K": 249}, "gap_of_these_bands_eV": 2.91}, "structure": {"cell": {"a": 5.033, "c": 21.864}, "sites": [["Ba", "3a", 0, 0, 0], ["Zn", "3b", 0, 0, 0.5], ["Cr", "6c", 0, 0, 0.2437], ["O", "6c", 0, 0, 0.3188], ["O", "18f", 0.0143, 0.3613, 0.8889]], "relaxed_in": "r²SCAN", "starting_structure": "a calculated one from the Alexandria database"}, "ground_state": {"method": "r²SCAN", "program": "dft", "energy_above_hull_meV_per_atom": 29, "magnetic_order": "none"}, "notes_on_the_results": {"notes": ["The bands have a gap of 2.91 eV, against a gap of 2.91 eV without spin–orbit coupling.", "Within 0.3 eV of their top, the valence bands have maxima at the zone-boundary point k = (0, 0.5, 1) (3 valleys), at a point near k = (0.67, −0.33, 0.39) (2 valleys, 0.11 eV lower), at the zone-boundary point k = (0, 0, 1.5) (one valley, 0.13 eV lower) and at the zone-boundary point k = (0, 0, 1.5) (one valley, 0.15 eV lower). Here k is in the reciprocal axes of the conventional cell. Valleys with a barrier of under 15 meV between them count as one.", "The values without an axis are for grains of all orientations side by side. It can conduct under 5% as well along c as it does at best, so the coefficient there is of little use.", "The highest power factor is sought among the dopings of 10¹⁷ to 10²¹ per cm³ that give the coefficient the carriers' own sign, and leave the Fermi level within 0.5 eV of the gap. At 300, 600 and 900 K it is still rising at one of those limits."]}, "run_times": {"this_property": ["r²SCAN+SOC single point with band energies, 2 runs (12 atoms, 81 k-points): 14 s (bands at 46 k-points) and 25 s (bands at 141 k-points) on 16 vCPUs.", "BoltzTraP2, band interpolation and Boltzmann transport (12 atoms, 12 bands, 147 irreducible k-points): 7 s on 4 vCPUs (AMD EPYC).", "BoltzTraP2, band interpolation and search for valleys (12 atoms, 12 bands, 147 irreducible k-points): 3 s on 4 vCPUs (AMD EPYC).", "Together these used 11 vCPU-minutes."]}}